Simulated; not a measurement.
{"formula": "Cu3CdFe4O12", "space_group": "Im-3", "property": "magnetocrystalline anisotropy and orbital moments", "method": {"name": "r²SCAN with spin–orbit coupling, by second variation with a local stand-in for r²SCAN's exchange–correlation kernel in the spins' response", "program": "dft", "known_error": "On 20 ferromagnetic metals in our tests, given their measured structures and orders, it had the measured easy direction for 15 and the anisotropy constant within a factor of two for 10, but another order can reverse its sign."}, "notes": ["These values belong to the calculated collinear order, which may well not be the real one, and another order would have others.", "The finest k-mesh has 1,728 points, with 115 empty bands and a smearing of 0.1 eV.", "In the calculated order, spins are opposed in half of the Fe–Fe pairs at 3.67 Å and in half at 5.19 Å. The real crystal's pattern can be another.", "The remaining notes are on the crystal's structure and ground state.", "r²SCAN+U can choose the wrong magnetic order, or give one to a crystal that really has none."], "caution": "The crystal's structure or ground state is in some doubt; see the notes after the results.", "values": {"anisotropy_constant_MJ_per_m3": null}, "structure": {"cell": {"a": 7.344}, "sites": [["Cu", "6b", 0, 0.5, 0.5], ["Cd", "2a", 0, 0, 0], ["Fe", "8c", 0.25, 0.25, 0.25], ["O", "24g", 0, 0.1698, 0.3131]], "relaxed_in": "r²SCAN+U (U = 3 eV on Cu and 2.5 eV on Fe)", "starting_structure": "a calculated one from the Open Quantum Materials Database"}, "ground_state": {"method": "r²SCAN+U", "program": "dft", "energy_above_hull_meV_per_atom": 74, "magnetic_order": "ferrimagnetic"}, "notes_on_the_results": {"notes": ["None of the figures below is given as a value, since it is an oxide or a halide that comes out as a metal, which is often false and then spoils the anisotropy.", "Spin–orbit coupling is added to the collinear state by second variation. In r²SCAN the spin moments within atomic spheres are Fe 3.55 and −3.70; O 0.13 and 0.02 μB. This calculation leaves out the U, so its moments and gap differ from the ground state's. The net spin moment gives μ₀M = 0.50 T.", "The spins come out lying in the plane at right angles to [111]. Along [111] they cost 0.0357 meV per magnetic atom more, so K = −0.115 MJ/m³, to within about 0.002 from the k-points and their smearing. The order has less symmetry than the crystal, and these directions are for one of its domains.", "Orbital moments within atomic spheres, in second variation, with the spins along [111] and then along [2 −1 −1], and positive where parallel to the atom's spin: Cu 0.002 and 0.001; Fe 0.014 and 0.012 μB.", "The remaining notes are on the crystal's structure and ground state.", "In its magnetic order, a distortion strains the crystal by up to 0.4% and shifts atoms by up to 0.02 Å, which is averaged out in the structure that is given.", "The crystal comes out as a metal with its U, which suits insulators: a U favours moments, and an order of charges or orbitals that would open a gap can be missed."]}, "run_times": {"this_property": ["r²SCAN single point with force-theorem magnetic anisotropy, 2 runs (20 atoms, 6×6×6 k-mesh, spin-polarised): 64 s and 3.6 min (12×12×12 k-mesh for the non-self-consistent bands) on 16 vCPUs (AMD EPYC).", "pymatgen, Ewald sums of magnetic dipoles: 1 s on 4 vCPUs (Intel Xeon).", "Together these used 76 vCPU-minutes."]}}